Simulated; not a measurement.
{"formula": "Pd3Bi", "space_group": "I4/mmm", "property": "relaxed structure and formation energy", "method": {"name": "r²SCAN", "program": "dft", "known_error": "On compounds other than oxides and halides in our tests, it missed measured formation enthalpies by 0.06 eV per atom and volumes by 1.6% on average. Its competing phases and elements may have used any of our builds. Put on one zero, their energies agreed within 0.13 meV per atom in nine of ten, but about one magnetic run in fifty ended in another state."}, "notes": ["A learned potential took the relaxation's first steps, and DFT finished it. No distortion of lower symmetry was looked for, except any that an order of spins or orbitals brings, so the crystal may be unstable against one.", "The values with spin–orbit coupling rest on a further run, with no atom moved. All the others leave it out. In our tests on four compounds of Pb, formation energies lay 0.12 eV per atom below measured enthalpies on average without the coupling, and 0.03 below with it.", "The hull is built from a list of measured and predicted phases of these elements, in the same method. Most of those were relaxed by a learned potential and then loosely by DFT, which in a few left the potential's cell as it was.", "In our tests the cohesive energies of 22 transition metals missed by 0.4 eV per atom on average, and a compound carries its elements' errors in proportion.", "Without spin–orbit coupling, which lowers free atoms of Tl, Pb, Bi and Po, the cohesive energy is too high.", "The states at the Fermi level are averaged over about 0.1 eV.", "A label such as Pd1 counts that element's sites, in the structure's order.", "The formation energy is relative to fcc Pd (ferromagnetic in r²SCAN, unlike the real metal; the moments lower that metal by about 10 meV per Pd atom) and rhombohedral Bi."], "values": {"formation_energy_eV_per_atom": -0.229, "energy_above_hull_meV_per_atom": 10, "cohesive_energy_eV_per_atom": 3.88, "band_gap_eV": 0.0, "states_at_fermi_level_per_eV_per_atom": 0.36, "unenhanced_sommerfeld_coefficient_mJ_per_K2_per_mol_of_atoms": 0.84, "density_g_per_cm3": 12.68, "volume_Å3_per_atom": 17.3, "magnetic_order": "none", "formation_energy_with_spin_orbit_eV_per_atom": -0.172, "band_gap_with_spin_orbit_eV": 0.0, "states_at_fermi_level_with_spin_orbit_per_eV_per_atom": 0.34, "dimensions_of_bonding": 3, "is_polar": false, "nearest_neighbours_Å": {"Pd–Bi": 2.9, "Pd–Pd": 2.9}, "neighbours": {"Pd1": "8 Pd at 2.90 Å and 4 Bi at 2.91 Å [cuboctahedron]", "Pd2": "8 Pd (4 at 2.90 and 4 at 2.91 Å) and 4 Bi at 2.90 Å [cuboctahedron]", "Bi": "12 Pd (8 at 2.90 and 4 at 2.91 Å) [cuboctahedron]"}, "lowest_mixture_of_other_formulas": [{"formula": "Pd5Bi2", "space_group": "C2/m", "share_of_atoms": 0.7, "formation_energy_eV_per_atom": -0.256, "structure_is_from": "the Materials Project"}, {"formula": "Pd5Bi", "space_group": "C2/m", "share_of_atoms": 0.3, "formation_energy_eV_per_atom": -0.195, "structure_is_from": "Alexandria"}], "energy_above_that_mixture_meV_per_atom": 8}, "structure": {"cell": {"a": 4.115, "c": 8.173}, "sites": [["Pd", "2a", 0, 0, 0], ["Pd", "4d", 0, 0.5, 0.25], ["Bi", "2b", 0, 0, 0.5]], "relaxed_in": "r²SCAN", "before_relaxation": {"source": "a calculated one from the Alexandria database", "space_group": "I4/mmm", "cell": {"a": 4.176, "c": 8.178}, "sites": [["Pd", "2a", 0, 0, 0], ["Pd", "4d", 0, 0.5, 0.25], ["Bi", "2b", 0, 0, 0.5]]}}, "notes_on_the_results": {"notes": ["The crystal lies 10 meV per atom above another structure of this formula, one from the Materials Project in space group Pmma. That structure has a formation energy of −0.239 eV per atom and 17.3 Å³ per atom, and is listed with 16 atoms in its primitive cell. On its own mesh of k-points, that structure's gap is zero in r²SCAN. The Materials Project or the COD lists a sample in that space group.", "No lower state came from starting with parallel spins."]}, "run_times": {"relaxation_and_ground_state": ["The learned potential PET-MAD, first guess at the structure, which DFT may not use (4 atoms): 14 s on 4 vCPUs (AMD EPYC).", "r²SCAN single point, 4 runs (4 atoms): from 3 s (432 k-points, light settings) to 7 s (128 k-points, spin-polarised) on 4 vCPUs (Intel Xeon), summing to 21 s.", "r²SCAN relaxation (4 atoms, 600 k-points, 6 steps): 13 s on 4 vCPUs (Intel Xeon).", "r²SCAN relaxation (4 atoms, 3,200 k-points, 7 steps): 18 s on 16 vCPUs (Intel Xeon).", "r²SCAN single point with band energies (4 atoms, 600 k-points, bands at 278 k-points): 12 s on 4 vCPUs (Intel Xeon).", "r²SCAN single point with density of states (4 atoms, 2,025 k-points): 17 s on 4 vCPUs (Intel Xeon).", "r²SCAN+SOC single point with density of states (4 atoms, 2,025 k-points): 24 s on 16 vCPUs (Intel Xeon).", "Together these used 16 vCPU-minutes."]}}